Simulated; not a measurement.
{"material": "amorphous Sr₃₆Hf₃₅Al₂₉ oxide", "family": "amorphous high-κ oxides", "design": {"base": "Al", "second": "Sr", "second_percent": 36, "third": "Hf", "third_percent": 35, "fourth": null, "fourth_percent": 0, "nitrogen": 0}, "nominal_atomic_percent": {"Al": 11.62, "Hf": 14.03, "O": 59.92, "Sr": 14.43}, "method": "One cell of this glass, which learned potentials quenched from the melt and DFT then relaxed. One cell's values scatter about the glass's. Springs kept the hot anions from pairing. So fast a quench leaves more disorder than a real glass has, and the composition may really crystallise or unmix. VASP then calculated the cells in r²SCAN+rVV10 at one k-point, without spin. A cell counts as relaxed if no force is over 0.15 eV/Å. A learned potential proposes how the ions follow a strain or a field, and directions in which it slides are pinned. That can leave one cell's modulus a fifth too high. The moduli are Voigt's averages, an upper bound. Neighbours are counted within 1.32 times the cation's usual distance to its three nearest anions, and their means are over the cations. The mean bond length averages each kind of bond's median. The formation energy is from the elements' crystals and molecules, whose runs had their own cutoff and k-meshes, with no correction. The electrons' responses are plain r²SCAN's. The spectrum is of independent electrons on a finer mesh, with the empty bands raised by HSE06's shift. Tauc's line is fitted where α is 30,000 to 200,000 per cm, and no gap is given where it ends well below the cells' lowest transitions. The index is at 633 nm, from ε∞ in a finite field, with that spectrum's dispersion.", "check_against_measurements": {"summary": "Against measurements on dense films and bulk glasses of oxides and oxynitrides, this method's mean error, and its root-mean-square error in a change, were: density 1% low and 5% (45 cases); Young's modulus 18% low and 21% (29 cases); index 1% high and 3% (34 cases); dielectric constant κ 3% low and 37% (76 cases); Tauc gap 13% low and 23% (31 cases, and 1 with no value). Over amorphous materials of all sorts, they were 1% high and 2% for 50 bond lengths, and 1% high and 13% for 53 coordination numbers. No formation energy or thermal conductivity was compared.", "properties": {"density": {"bar": "met", "least_change_taken_as_resolved": "12%"}, "Young's modulus": {"bar": "missed, with an error in a change of 21% (23% among films), against a bar of 11% and 64% for predicting no change", "least_change_taken_as_resolved": "26%"}, "refractive index": {"bar": "missed, with an error in a change of 4.1% among films, against a bar of 3.5% and 19% for predicting no change", "least_change_taken_as_resolved": "7%"}, "dielectric constant κ": {"bar": "missed, with an error in a change of 37% (45% among films), against a bar of 15% and 90% for predicting no change", "least_change_taken_as_resolved": "57%"}, "Tauc gap": {"bar": "missed, with an error in a change of 23%, against a bar of 9% and 39% for predicting no change", "least_change_taken_as_resolved": "26%"}, "mean bond length": {"bar": "missed, with an error in a change of 2.7% among films, against a bar of 2% and 22% for predicting no change", "least_change_taken_as_resolved": "4%"}, "mean coordination number": {"bar": "missed, with an error in a change of 13% (15% among films), against a bar of 10% and 69% for predicting no change", "least_change_taken_as_resolved": "17%"}}}, "atoms_in_the_cell": {"Al": 12, "Hf": 14, "O": 61, "Sr": 15}, "density_g_per_cm3": 5.738, "youngs_modulus_gpa": 86.026, "mean_coordination": 5.585, "mean_bond_length_angstrom": 2.228, "formation_energy_ev_per_atom": -3.43, "static_dielectric_constant": 12.31, "refractive_index": 1.825, "tauc_gap_ev": 5.535, "bulk_modulus_gpa": 77.947, "shear_modulus_gpa": 32.683, "electronic_dielectric_constant": 3.249, "hse06_gap_between_levels_at_gamma_ev": 4.941, "failures": [], "structure_from_the_learned_potential": {"cubic_cell_side_angstrom": 11.426, "positions_angstrom": {"Al": [[2.961, 1.898, 9.907], [9.138, 1.82, 3.17], [5.501, 7.464, 2.633], [9.761, 10.586, 1.429], [6.485, 7.772, 5.548], [8.305, 3.315, 9.616], [3.517, 1.879, 6.612], [1.925, 7.774, 10.46], [6.965, 10.243, 7.596], [2.306, 2.707, 3.204], [6.916, 1.141, 8.564], [7.124, 6.506, 0.368]], "Hf": [[5.679, 4.294, 9.569], [1.099, 0.637, 7.47], [3.691, 7.06, 7.292], [7.547, 7.191, 8.703], [9.009, 7.498, 3.051], [1.259, 9.252, 6.29], [4.482, 7.599, 11.351], [1.104, 4.37, 6.35], [5.814, 1.902, 3.994], [7.398, 4.604, 3.053], [0.707, 0.013, 3.97], [9.749, 6.898, 6.184], [7.359, 1.716, 0.545], [11.008, 2.943, 8.882]], "O": [[6.303, 2.786, 8.338], [11.367, 10.678, 2.215], [9.118, 3.061, 7.989], [8.532, 5.791, 4.282], [1.362, 2.672, 9.921], [8.922, 0.812, 1.712], [0.289, 7.937, 10.852], [7.55, 6.853, 6.621], [10.829, 5.278, 5.642], [6.4, 3.846, 4.652], [5.493, 8.157, 9.68], [9.491, 6.927, 8.227], [2.357, 6.035, 6.345], [7.783, 0.316, 7.224], [3.02, 9.037, 11.126], [6.118, 0.294, 0.422], [10.844, 7.029, 2.644], [3.239, 8.966, 6.719], [2.816, 6.406, 11.324], [7.979, 9.177, 8.532], [4.992, 1.455, 5.8], [4.064, 3.247, 10.261], [7.538, 5.08, 9.003], [0.039, 10.995, 5.973], [9.206, 8.342, 4.879], [6.338, 9.45, 6.163], [2.068, 0.962, 2.9], [9.095, 3.483, 2.703], [7.963, 1.462, 9.971], [9.89, 3.603, 10.439], [1.666, 9.624, 4.299], [2.477, 7.422, 8.867], [11.348, 7.971, 6.658], [3.018, 3.522, 6.818], [6.246, 7.923, 1.029], [8.136, 6.036, 1.693], [2.358, 0.739, 5.766], [1.324, 10.18, 8.125], [8.181, 7.232, 10.624], [10.964, 0.863, 8.694], [5.533, 5.689, 2.724], [4.052, 2.85, 3.351], [1.602, 3.759, 4.448], [1.72, 3.442, 1.731], [8.785, 9.352, 2.219], [2.872, 0.634, 11.062], [5.902, 11.1, 8.756], [5.512, 0.017, 3.388], [0.353, 4.735, 8.319], [5.611, 5.743, 11.183], [10.658, 1.411, 3.937], [9.648, 10.424, 11.17], [6.526, 2.792, 2.133], [4.723, 5.581, 8.356], [6.636, 8.084, 3.81], [3.046, 1.165, 8.25], [7.062, 3.523, 10.985], [4.986, 6.926, 5.734], [0.342, 2.513, 6.885], [7.885, 1.414, 4.338], [3.973, 8.148, 2.104]], "Sr": [[2.452, 4.903, 9.368], [10.31, 6.058, 10.304], [11.123, 4.683, 3.186], [7.313, 9.779, 10.893], [4.167, 4.156, 1.216], [1.262, 8.429, 2.01], [4.165, 10.498, 5.101], [4.052, 11.055, 1.421], [4.114, 4.837, 4.852], [9.605, 1.359, 6.274], [0.751, 1.485, 0.627], [7.646, 10.374, 4.132], [3.667, 10.192, 9.086], [7.541, 4.304, 6.645], [10.512, 9.593, 9.2]]}}, "structure_relaxed_by_dft": {"cubic_cell_side_angstrom": 11.395, "positions_angstrom": {"Al": [[2.959, 1.887, 9.879], [9.129, 1.829, 3.169], [5.481, 7.454, 2.631], [9.745, 10.564, 1.439], [6.471, 7.752, 5.513], [8.282, 3.303, 9.602], [3.498, 1.877, 6.594], [1.922, 7.738, 10.426], [6.937, 10.208, 7.572], [2.295, 2.695, 3.185], [6.899, 1.135, 8.536], [7.115, 6.499, 0.37]], "Hf": [[5.673, 4.283, 9.546], [1.094, 0.619, 7.465], [3.707, 7.053, 7.253], [7.473, 7.174, 8.693], [8.957, 7.5, 3.059], [1.262, 9.207, 6.28], [4.477, 7.577, 11.323], [1.079, 4.36, 6.331], [5.798, 1.904, 3.976], [7.369, 4.606, 3.054], [0.732, 0.014, 3.983], [9.694, 6.868, 6.172], [7.349, 1.71, 0.551], [10.976, 2.926, 8.856]], "O": [[6.292, 2.779, 8.321], [11.341, 10.638, 2.236], [9.089, 3.039, 7.971], [8.474, 5.801, 4.305], [1.366, 2.662, 9.883], [8.916, 0.821, 1.71], [0.287, 7.902, 10.828], [7.48, 6.825, 6.627], [10.782, 5.246, 5.62], [6.367, 3.838, 4.645], [5.517, 8.121, 9.633], [9.449, 6.923, 8.2], [2.349, 6.021, 6.335], [7.753, 0.312, 7.192], [3.018, 9.002, 11.082], [6.1, 0.293, 0.43], [10.803, 7.036, 2.671], [3.249, 8.965, 6.719], [2.816, 6.368, 11.29], [7.955, 9.149, 8.51], [4.97, 1.451, 5.78], [4.054, 3.241, 10.228], [7.552, 5.056, 9.005], [0.044, 10.943, 5.966], [9.139, 8.345, 4.897], [6.307, 9.419, 6.139], [2.078, 0.953, 2.878], [9.072, 3.494, 2.719], [7.942, 1.448, 9.951], [9.866, 3.572, 10.429], [1.694, 9.598, 4.296], [2.499, 7.399, 8.839], [11.321, 7.913, 6.606], [3.002, 3.52, 6.83], [6.231, 7.912, 1.024], [8.112, 6.034, 1.703], [2.33, 0.75, 5.735], [1.315, 10.13, 8.119], [8.165, 7.231, 10.6], [10.927, 0.844, 8.68], [5.507, 5.68, 2.71], [4.04, 2.845, 3.322], [1.611, 3.753, 4.434], [1.687, 3.431, 1.718], [8.745, 9.344, 2.213], [2.856, 0.616, 11.025], [5.889, 11.068, 8.743], [5.511, 0.015, 3.374], [0.34, 4.73, 8.3], [5.604, 5.734, 11.147], [10.646, 1.406, 3.931], [9.662, 10.413, 11.145], [6.515, 2.795, 2.126], [4.782, 5.599, 8.299], [6.651, 8.064, 3.776], [3.043, 1.151, 8.224], [7.033, 3.511, 10.964], [4.945, 6.939, 5.644], [0.34, 2.498, 6.872], [7.868, 1.428, 4.329], [3.956, 8.134, 2.085]], "Sr": [[2.458, 4.884, 9.295], [10.273, 6.028, 10.264], [11.11, 4.685, 3.143], [7.328, 9.765, 10.878], [4.127, 4.169, 1.203], [1.249, 8.403, 2.006], [4.15, 10.466, 5.07], [4.036, 10.997, 1.423], [4.092, 4.818, 4.844], [9.585, 1.338, 6.256], [0.726, 1.453, 0.612], [7.632, 10.366, 4.142], [3.663, 10.163, 9.055], [7.515, 4.29, 6.627], [10.473, 9.537, 9.164]]}}, "run_times": ["melt and quench on the learned potential PET-MAD-S 1.6 (with VASP's single points, to correct its pressure), 6 runs (95 to 102 atoms): 3,137 to 8,641 s each on 4 vCPUs (AMD EPYC, Intel Xeon).", "r²SCAN+rVV10 relaxation in VASP, 6 runs (95 to 102 atoms): 373 to 618 s each on 16 vCPUs (AMD EPYC, Intel Xeon).", "r²SCAN response to a field in VASP, 4 runs (100 to 102 atoms): 796 to 1,944 s each on 16 vCPUs (AMD EPYC, Intel Xeon).", "r²SCAN+rVV10 force constants in VASP, 4 runs (100 to 102 atoms): 568 to 954 s each on 16 vCPUs (AMD EPYC, Intel Xeon).", "r²SCAN+rVV10 elastic constants in VASP, 6 runs (95 to 102 atoms): 1,053 to 2,420 s each on 16 vCPUs (AMD EPYC, Intel Xeon).", "HSE06 levels in VASP, 4 runs (100 to 102 atoms): 252 to 320 s each on 16 vCPUs (AMD EPYC).", "r²SCAN optical spectrum in VASP, 4 runs (100 to 102 atoms): 383 to 1,350 s each on 16 vCPUs (AMD EPYC, Intel Xeon)."]}